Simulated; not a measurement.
{"formula": "Ba2GdNbO6", "space_group": "Fm-3m", "property": "phonon spectrum", "method": {"name": "harmonic phonons by finite displacements in r²SCAN", "program": "Our DFT code for the forces and phonopy 4.13 for the interpolation, with our own scripts for the force constants and sums", "known_error": "In our tests of r²SCAN, 11 of 136 crystals with a measured structure had an imaginary mode, and in 7 crystals whose lowest mode was at 20i to 73i cm⁻¹, VASP's lay within 9 cm⁻¹ of it."}, "notes": ["The force constants are from frozen waves at 3 distinct wavevectors, on a superlattice that is at least 12 Å across.", "The LO–TO splitting is from Born charges and ε∞ found by perturbation theory in our DFT code with PBEsol, on the crystal as relaxed in PBEsol, so the longitudinal modes and the highest frequency are less sure than the rest.", "The zone's boundary is listed only where a wave doubles the cell.", "The dispersion's lines are in the reciprocal axes of the conventional cell, and run from Γ up to the wave that doubles the primitive cell. A point with * is interpolated, which is least sure for the lowest branches, and can make a real mode imaginary. At ζ = 0 the longitudinal modes have their shift for that direction.", "A negative frequency is an imaginary one.", "The remaining notes are on the crystal's structure and ground state.", "A measured crystal that otherwise matches it is reported with a distortion to a lower symmetry, which the calculated one lacks.", "In a wide-gap oxide of Ti, V, Nb, Ta, Mo or W, the gap in r²SCAN is typically 0 to 15% below the measured edge of absorption, by our tests.", "r²SCAN can choose the wrong magnetic order, or give one to a crystal that really has none."], "caution": "Some of these results are doubtful; see the notes after them.", "values": {"has_imaginary_modes": true, "most_imaginary_frequency_cm-1": -102, "most_imaginary_at": "Γ", "highest_frequency_cm-1": 808, "optical_frequencies_at_gamma_cm-1": [-102, -102, -102, 72, 72, 72, 87, 87, 87, 156, 156, 156, 156, 156, 156, 288, 288, 288, 364, 364, 364, 507, 507, 507, 546, 546, 808], "frequencies_at_zone_boundary_cm-1": {"X": [-70, 56, 56, 67, 67, 69, 95, 95, 110, 124, 162, 162, 179, 179, 179, 179, 192, 197, 317, 317, 325, 325, 400, 402, 496, 496, 496, 553, 708, 789], "L": [52, 66, 66, 66, 66, 72, 80, 84, 84, 122, 122, 125, 167, 167, 173, 200, 226, 226, 298, 298, 335, 335, 387, 389, 526, 526, 533, 533, 741, 780]}, "dispersion_cm-1": {"(ζ, 0, 0)": {"ζ = 0": [-102, -102, -102, 0, 0, 0, 72, 72, 87, 87, 87, 114, 156, 156, 156, 156, 156, 243, 288, 288, 364, 364, 364, 364, 507, 507, 546, 546, 685, 808], "ζ = 1/2*": [-87, 44, 44, 63, 63, 75, 75, 78, 95, 95, 98, 144, 161, 161, 178, 186, 186, 193, 294, 294, 353, 353, 380, 382, 506, 506, 526, 554, 707, 799], "ζ = 1": [-70, 56, 56, 67, 67, 69, 95, 95, 110, 124, 162, 162, 179, 179, 179, 179, 192, 197, 317, 317, 325, 325, 400, 402, 496, 496, 496, 553, 708, 789]}, "(ζ, ζ, 0)": {"ζ = 0": [-102, -102, -102, 0, 0, 0, 72, 72, 87, 87, 87, 114, 156, 156, 156, 156, 156, 243, 288, 288, 364, 364, 364, 364, 507, 507, 546, 546, 685, 808], "ζ = 1/2*": [53, 55, 55, 67, 74, 76, 76, 89, 94, 111, 120, 149, 152, 178, 184, 192, 201, 227, 287, 298, 335, 343, 388, 391, 507, 522, 529, 540, 725, 787], "ζ = 1": [-70, 56, 56, 67, 67, 69, 95, 95, 110, 124, 162, 162, 179, 179, 179, 179, 192, 197, 317, 317, 325, 325, 400, 402, 496, 496, 496, 553, 708, 789]}, "(ζ, ζ, ζ)": {"ζ = 0": [-102, -102, -102, 0, 0, 0, 72, 72, 87, 87, 87, 114, 156, 156, 156, 156, 156, 243, 288, 288, 364, 364, 364, 364, 507, 507, 546, 546, 685, 808], "ζ = 1/4*": [-70, -45, -45, 47, 47, 73, 79, 79, 89, 97, 97, 119, 146, 165, 165, 195, 195, 229, 285, 285, 355, 355, 374, 379, 513, 513, 544, 544, 707, 800], "ζ = 1/2": [52, 66, 66, 66, 66, 72, 80, 84, 84, 122, 122, 125, 167, 167, 173, 200, 226, 226, 298, 298, 335, 335, 387, 389, 526, 526, 533, 533, 741, 780]}}, "density_of_states": {"bin_width_cm-1": 50, "percent_of_modes": [2, 23, 12, 14, 6, 4, 8, 8, 0, 1, 12, 1, 0, 0, 3, 3, 0], "percent_imaginary": 2.5}, "mean_frequency_cm-1": null, "zero_point_energy_meV_per_atom": null, "vibrational_entropy_J_per_K_mol_atoms": null, "isochoric_heat_capacity_J_per_K_mol_atoms": null}, "structure": {"cell": {"a": 8.521}, "sites": [["Ba", "8c", 0.25, 0.25, 0.25], ["Gd", "4a", 0, 0, 0], ["Nb", "4b", 0.5, 0.5, 0.5], ["O", "24e", 0.2659, 0, 0]], "relaxed_in": "r²SCAN", "starting_structure": "a calculated one from the Materials Project"}, "ground_state": {"method": "r²SCAN", "program": "our DFT code", "energy_above_hull_meV_per_atom": 5, "magnetic_order": "ferromagnetic", "kind_of_order_is_decided_in_this_method": false}, "notes_on_the_results": {"notes": ["There are imaginary modes at 2 of the 3 wavevectors that were calculated. The lowest calculated mode is 102i cm⁻¹ at Γ. It has 100% of its kinetic energy on O. O moves furthest. So the crystal would distort at 0 K, unless zero-point motion prevents it. Heat can make such a structure stable, which harmonic phonons can't show.", "The optical frequencies at Γ are without the shift of the longitudinal modes, which takes none above the highest.", "The sums over the modes don't count as values, since they need every mode to be real. With every imaginary mode, which is 2.5% of all, taken as a real one of the same size, the sums over the zone give a mean frequency of 260 cm⁻¹, a zero-point energy of 48.3 meV per atom, and at 298 K an entropy of 29.6 and a heat capacity of 21.1 J/(K·mol of atoms). The lowest gap in the spectrum runs from 243 to 281 cm⁻¹.", "The forces are those of its calculated ferromagnetic order at 0 K.", "The remaining notes are on the crystal's structure and ground state.", "The crystal lies 5 meV per atom above another structure of this formula, a measured one (COD 1528500) in space group I4/m.", "The magnetic order is undecided, since the lowest states are too close to rank with confidence.", "The gap depends on the order: in r²SCAN and on the same k-points, another state, with opposed spins and no net moment, has a gap that is 0.23 eV wider."]}, "run_times": {"this_property": ["Our DFT code, r²SCAN single point (10 atoms, 128 k-points, spin-polarised): 10 s on 4 vCPUs (AMD EPYC).", "Our DFT code, r²SCAN single point, 12 runs (spin-polarised): from 12 s (10 atoms, 128 k-points) to 28 s (20 atoms, 64 k-points) on 16 vCPUs (AMD EPYC), summing to 4.0 min.", "Our DFT code, PBEsol single point, 2 runs (10 atoms, spin-polarised): 7 s (4×4×4 k-mesh) and 10 s (7×7×7 k-mesh) on 4 vCPUs (AMD EPYC).", "Our DFT code, PBEsol relaxation (10 atoms, 4×4×4 k-mesh, spin-polarised, 6 steps): 12 s on 4 vCPUs (AMD EPYC).", "Our DFT code, PBEsol single point with band energies, 3 runs (10 atoms, 7×7×7 k-mesh, spin-polarised): from 8 s (bands at 2 k-points) to 13 s (bands at 33 k-points) on 4 vCPUs (AMD EPYC), summing to 30 s.", "Our DFT code, PBEsol DFPT permittivity and Born charges with their ground state (10 atoms, 5×5×5 k-mesh, further k-points of its own for the field's response, spin-polarised): 14 s on 16 vCPUs (AMD EPYC).", "phonopy, phonon spectrum and thermal properties from given force constants (10 atoms): 3 s on 4 vCPUs (AMD EPYC).", "phonopy, phonon density of states from given force constants (10 atoms): 2 s on 4 vCPUs (AMD EPYC).", "phonopy, phonon dispersion from given force constants (10 atoms): 2 s on 4 vCPUs (AMD EPYC).", "Together these used 73 vCPU-minutes."]}}